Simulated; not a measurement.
{"material": "amorphous Hf₀.₆Y₀.₄O₁.₈ on InP", "family": "amorphous insulators on silicon, germanium and other cubic channels", "design": {"channel": "InP", "host": "Hf", "guest": "Y", "share": 0.4, "nitrogen": 0}, "what": "one cell of amorphous Hf₀.₆Y₀.₄O₁.₈", "formula": "Hf21Y14O63", "method": "Quenched from the melt with the learned potential PET-MAD, which also gave the vibrations, and relaxed with its cell in r²SCAN (our DFT code). The gap with vibrations is from one snapshot, so its difference from the gap at rest is noisy. A gap is at Γ. It passes over one filled level for every 20 anions, and up to as many empty ones that are spread over fewer than ten atoms. The optical permittivity is from r²SCAN in VASP.", "check_against_measurements": {"summary": "This method failed its check, against internal photoemission from one group on 12 channels and photoemission from seven groups on silicon. Between channels, a change in the insulator's conduction edge over the channel's valence edge was 0.68 eV off (root mean square), where 0.5 was allowed and predicting no change gives 0.70. A change of insulator was 0.69 eV off for electrons, against 0.64, and 0.87 for holes, against 0.92. Without silica, both were about twice as far off as predicting no change. Against internal photoemission, the conduction edges of insulators other than silica lay 0.5 eV too low on silicon, on average, and 0.5 eV too high on germanium. Barriers for holes were 0.7 eV too high on average, and Al₂O₃'s and HfO₂'s on silicon 0.9 to 2.3 eV too high. Nine of the alloy channels weren't compared, SiGe among them. The channel's gap, which the barrier for electrons subtracts, is unchecked, as are the density, the permittivity and the bonds.", "properties": {}}, "caveats": ["By our own rule, a cell is partly crystallised if its cations' strongest Bragg peak is over half a perfect crystal's. Glassy ones have 0.15 to 0.4 of it, and some lie between.", "The hybrid's gaps of these glasses can miss those of real films by about 2 eV either way. Silica's is 9.9 eV against a measured 8.9 (Afanas'ev and Stesmans, 2000)."], "quench_ps": 14.1, "partly_crystallised": false, "density_g_cm3": 7.17, "optical_permittivity_zz": 3.899, "gap_ev": {"r2scan": 4.609, "hse06": 5.631, "dielectric_dependent_pbe0": 6.437, "dielectric_dependent_pbe0_with_vibrations": 6.243}, "cations": {"Hf": {"anions_around": 6.143, "median_bond_angstrom": 2.085}, "Y": {"anions_around": 6.929, "median_bond_angstrom": 2.354}}, "largest_force_left_ev_angstrom": 0.046, "structure_from_learned_potential": {"lattice_angstrom": [[11.183, 0.0, 0.0], [0.0, 11.183, 0.0], [0.0, 0.0, 11.183]], "sites_fractional": [["O", 0.6495, 0.6827, 0.7752], ["Hf", 0.9727, 0.1274, 0.4991], ["Hf", 0.4742, 0.5705, 0.1919], ["Hf", 0.721, 0.5768, 0.3284], ["O", 0.0262, 0.0719, 0.943], ["O", 0.1726, 0.1151, 0.4749], ["O", 0.2153, 0.759, 0.9857], ["Hf", 0.6995, 0.9229, 0.4413], ["Hf", 0.9137, 0.5413, 0.1027], ["Y", 0.7931, 0.9972, 0.7132], ["O", 0.1313, 0.8786, 0.7565], ["O", 0.8107, 0.5091, 0.4717], ["Hf", 0.2136, 0.3315, 0.8021], ["Y", 0.692, 0.3121, 0.1172], ["O", 0.4856, 0.5328, 0.9105], ["O", 0.8468, 0.4024, 0.0125], ["O", 0.7389, 0.9773, 0.2764], ["O", 0.459, 0.7324, 0.5481], ["Hf", 0.8515, 0.0134, 0.9763], ["O", 0.2588, 0.4233, 0.6432], ["Y", 0.1705, 0.991, 0.3123], ["Hf", 0.6199, 0.496, 0.7944], ["O", 0.0498, 0.4469, 0.2281], ["O", 0.9314, 0.9426, 0.1284], ["O", 0.8065, 0.14, 0.8499], ["Y", 0.8015, 0.6331, 0.6303], ["O", 0.7191, 0.7538, 0.378], ["O", 0.235, 0.6405, 0.5331], ["O", 0.8718, 0.6921, 0.0161], ["Hf", 0.1648, 0.1389, 0.0501], ["O", 0.8836, 0.2252, 0.3617], ["O", 0.2819, 0.4071, 0.3941], ["Y", 0.8055, 0.8005, 0.1794], ["O", 0.9729, 0.0851, 0.672], ["O", 0.2802, 0.2717, 0.1172], ["O", 0.9759, 0.6616, 0.6964], ["Hf", 0.8942, 0.0871, 0.2399], ["O", 0.4207, 0.7499, 0.8015], ["O", 0.2521, 0.0785, 0.8973], ["O", 0.9813, 0.9939, 0.3791], ["O", 0.6268, 0.3547, 0.9129], ["Y", 0.1873, 0.5909, 0.3354], ["O", 0.7937, 0.145, 0.1011], ["O", 0.2428, 0.8, 0.2683], ["O", 0.285, 0.5333, 0.164], ["Hf", 0.3256, 0.6313, 0.9082], ["O", 0.2393, 0.9969, 0.1271], ["O", 0.6086, 0.9428, 0.7991], ["Hf", 0.4551, 0.3423, 0.966], ["O", 0.2002, 0.6377, 0.7751], ["O", 0.5121, 0.1734, 0.0158], ["Y", 0.028, 0.7365, 0.8821], ["O", 0.3627, 0.0722, 0.328], ["O", 0.7192, 0.831, 0.6052], ["O", 0.1893, 0.1916, 0.6924], ["O", 0.4005, 0.9663, 0.6745], ["O", 0.4548, 0.9277, 0.0019], ["O", 0.4302, 0.6945, 0.0573], ["Hf", 0.9369, 0.4075, 0.3781], ["O", 0.1062, 0.2951, 0.9527], ["O", 0.5597, 0.5023, 0.3518], ["O", 0.5475, 0.479, 0.6419], ["O", 0.3869, 0.2645, 0.8213], ["O", 0.2739, 0.8984, 0.4784], ["Hf", 0.5501, 0.8184, 0.6824], ["Y", 0.8904, 0.3295, 0.8442], ["Hf", 0.1709, 0.4238, 0.0848], ["Y", 0.4186, 0.5267, 0.5127], ["O", 0.5255, 0.9489, 0.4694], ["Hf", 0.1106, 0.047, 0.7857], ["Y", 0.445, 0.065, 0.8573], ["O", 0.066, 0.5516, 0.008], ["Hf", 0.2177, 0.2913, 0.522], ["O", 0.7033, 0.9098, 0.0406], ["Hf", 0.3716, 0.0548, 0.5102], ["O", 0.0522, 0.4103, 0.7471], ["Hf", 0.4018, 0.8108, 0.381], ["O", 0.0342, 0.3031, 0.5027], ["O", 0.6443, 0.6411, 0.1622], ["Hf", 0.3243, 0.8437, 0.1028], ["O", 0.7929, 0.0528, 0.5235], ["O", 0.3915, 0.2307, 0.5076], ["O", 0.8005, 0.431, 0.2423], ["O", 0.0475, 0.5282, 0.4646], ["O", 0.4989, 0.4013, 0.1391], ["O", 0.4767, 0.8632, 0.2298], ["Y", 0.2729, 0.7938, 0.6567], ["O", 0.89, 0.892, 0.8472], ["O", 0.0634, 0.1413, 0.1997], ["O", 0.7926, 0.4729, 0.7485], ["Y", 0.5868, 0.7786, 0.9582], ["Y", 0.4132, 0.2633, 0.2862], ["Hf", 0.1058, 0.5485, 0.638], ["O", 0.3881, 0.6379, 0.3408], ["O", 0.5859, 0.1987, 0.2491], ["O", 0.8914, 0.6405, 0.255], ["O", 0.2836, 0.4492, 0.9338], ["Y", 0.5717, 0.0299, 0.1518]]}, "structure_after_r2scan": {"lattice_angstrom": [[11.025, -0.05, 0.082], [-0.05, 11.162, 0.296], [0.082, 0.296, 11.303]], "sites_fractional": [["O", 0.6492, 0.6849, 0.7839], ["Hf", 0.9736, 0.1208, 0.4934], ["Hf", 0.4722, 0.5686, 0.1925], ["Hf", 0.7168, 0.5703, 0.3322], ["O", 0.0274, 0.0807, 0.9419], ["O", 0.1757, 0.1143, 0.4765], ["O", 0.2117, 0.7602, 0.986], ["Hf", 0.7038, 0.9181, 0.4419], ["Hf", 0.9119, 0.5447, 0.1058], ["Y", 0.7935, 0.9959, 0.713], ["O", 0.1349, 0.8785, 0.7594], ["O", 0.8057, 0.4966, 0.4725], ["Hf", 0.2134, 0.3379, 0.8018], ["Y", 0.6939, 0.3153, 0.1172], ["O", 0.4806, 0.5316, 0.9138], ["O", 0.8492, 0.4097, 0.0152], ["O", 0.741, 0.9742, 0.2755], ["O", 0.4593, 0.731, 0.5505], ["Hf", 0.851, 0.018, 0.9759], ["O", 0.2604, 0.4257, 0.6394], ["Y", 0.1749, 0.9915, 0.3116], ["Hf", 0.6185, 0.5001, 0.8002], ["O", 0.0493, 0.4453, 0.2306], ["O", 0.9341, 0.9456, 0.1286], ["O", 0.8036, 0.1397, 0.8425], ["Y", 0.7947, 0.6302, 0.6197], ["O", 0.7212, 0.7439, 0.3903], ["O", 0.2329, 0.6465, 0.5276], ["O", 0.8675, 0.6968, 0.0186], ["Hf", 0.171, 0.1383, 0.0446], ["O", 0.8878, 0.2227, 0.3534], ["O", 0.2793, 0.4079, 0.396], ["Y", 0.8064, 0.8013, 0.1831], ["O", 0.9768, 0.0754, 0.6653], ["O", 0.2892, 0.2738, 0.1065], ["O", 0.972, 0.6668, 0.6846], ["Hf", 0.8972, 0.0878, 0.2351], ["O", 0.4158, 0.7495, 0.801], ["O", 0.2543, 0.0755, 0.8945], ["O", 0.9833, 0.9908, 0.3766], ["O", 0.6275, 0.3562, 0.9217], ["Y", 0.1854, 0.588, 0.3336], ["O", 0.8019, 0.1516, 0.0943], ["O", 0.2379, 0.7952, 0.2717], ["O", 0.284, 0.5307, 0.1608], ["Hf", 0.3205, 0.6325, 0.9121], ["O", 0.2445, 0.9957, 0.1278], ["O", 0.6078, 0.9391, 0.7985], ["Hf", 0.4471, 0.3401, 0.9742], ["O", 0.197, 0.6359, 0.7748], ["O", 0.5073, 0.1687, 0.0167], ["Y", 0.0257, 0.7348, 0.8761], ["O", 0.3669, 0.0801, 0.3225], ["O", 0.7206, 0.8295, 0.6085], ["O", 0.1857, 0.1973, 0.6984], ["O", 0.4049, 0.9639, 0.6678], ["O", 0.4536, 0.9262, 0.9998], ["O", 0.4311, 0.6942, 0.0559], ["Hf", 0.9348, 0.4037, 0.3793], ["O", 0.1036, 0.299, 0.9554], ["O", 0.5541, 0.4874, 0.3532], ["O", 0.5609, 0.4978, 0.6407], ["O", 0.3886, 0.273, 0.8245], ["O", 0.2742, 0.8993, 0.4747], ["Hf", 0.5476, 0.8175, 0.6838], ["Y", 0.8881, 0.3322, 0.8513], ["Hf", 0.1667, 0.4204, 0.0859], ["Y", 0.4179, 0.5235, 0.5168], ["O", 0.5284, 0.9462, 0.4602], ["Hf", 0.1077, 0.0456, 0.7876], ["Y", 0.4491, 0.0683, 0.8573], ["O", 0.0663, 0.5543, 0.0081], ["Hf", 0.2162, 0.2882, 0.5261], ["O", 0.702, 0.9151, 0.0444], ["Hf", 0.376, 0.0526, 0.5031], ["O", 0.0491, 0.4118, 0.7453], ["Hf", 0.3984, 0.804, 0.3828], ["O", 0.0314, 0.2965, 0.5023], ["O", 0.6433, 0.6451, 0.1691], ["Hf", 0.3206, 0.8395, 0.102], ["O", 0.7926, 0.05, 0.5207], ["O", 0.3943, 0.2292, 0.507], ["O", 0.7974, 0.433, 0.2431], ["O", 0.0446, 0.5237, 0.4662], ["O", 0.5025, 0.4029, 0.1398], ["O", 0.4719, 0.8601, 0.2301], ["Y", 0.2704, 0.7936, 0.655], ["O", 0.8967, 0.899, 0.8514], ["O", 0.0705, 0.1429, 0.1948], ["O", 0.7937, 0.478, 0.7539], ["Y", 0.5918, 0.7842, 0.9585], ["Y", 0.4224, 0.2718, 0.2927], ["Hf", 0.1022, 0.5534, 0.6337], ["O", 0.3901, 0.6332, 0.3409], ["O", 0.5913, 0.1966, 0.2493], ["O", 0.893, 0.6385, 0.2578], ["O", 0.278, 0.45, 0.9329], ["Y", 0.5644, 0.0306, 0.1567]]}, "run_times": ["r²SCAN and HSE06 on the channel's crystal in our DFT code (8 atoms): 28 s on 16 vCPUs (AMD EPYC).", "melt, quench and vibrations of the glass with PET-MAD, 6 runs (98 atoms): 840 to 2,574 s each on 4 vCPUs (AMD EPYC, Intel Xeon).", "r²SCAN relaxation of the glass in our DFT code, 6 runs (98 atoms): 110 to 1,325 s each on 16 vCPUs (AMD EPYC, Intel Xeon).", "levels of the glass in our DFT code, once with HSE06 and twice with dielectric-dependent PBE0, 6 runs (98 atoms): 412 to 1,794 s each on 16 vCPUs (AMD EPYC, Intel Xeon).", "melt and quench of the insulator on the channel with PET-MAD, 10 runs (240 atoms): 470 to 1,555 s each on 16 vCPUs (AMD EPYC, Intel Xeon).", "r²SCAN relaxation of the stack in our DFT code, 10 runs (240 atoms): 395 to 1,378 s each on 16 vCPUs (AMD EPYC, Intel Xeon)."]}